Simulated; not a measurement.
{"material": "amorphous SiO₂/largely crystalline HfO₂ with an oxide layer of Mo, at 10.9×10¹⁴ cations/cm²", "family": "thinner and thicker dipole layers between amorphous silica and largely crystalline hafnia", "design": {"dopant": "Mo", "codopant": null, "share": 50, "cations": 12}, "added_cations_1e14_per_cm2": {"Mo": 10.88}, "method": "Learned potentials made this structure. NEP89 quenched the two films, and PET-MAD relaxed them, and then, with every mass set to 25 u, melted the middle of the stack at 5000 K, held it at 3200 K for 4.5 ps, cooled it to 1400 K in 9 ps and then to 100 K, and relaxed it. r²SCAN at 500 eV (PAW, Γ point, dipole correction) then relaxed it for up to 12 steps, towards 0.12 eV/Å. Atoms tagged 0 stayed where the potentials put them, and those tagged 2 moved as one body. The undoped stacks' and crystalline oxides' values were calculated beforehand in the DFT code, with the same PAW files. A threshold shift is the vacuum step of a blank, which is the same stack with a layer of HfO₂, less this stack's. The blank's layer has as many cations as this one. What HSE06 adds to the blank is taken from a blank with eight. No cell was tested for whether bonds still join the silica to the hafnia.", "check_against_measurements": "At this dose the method failed its check. With La, Al and Y, mean shifts from the blank were 0.37 V off, where predicting no shift gives 0.29, though the three came out in the measured order. From the stack with no layer, which wasn't the check's zero, they were 0.20 V off. The measured values were interpolated or scaled from other doses, and the other elements and quantities are unchecked at this one. No measured shift was compared for Mo.", "limits": "There is no silicon channel, gate metal or fixed charge, and the layer was put at the interface by hand. The potentials have no explicit long-range electrostatics. PET-MAD's energies favour large dipoles more than r²SCAN's do, so it probably exaggerates differences between layers. The slab's free faces can set its gap. The melt's height is fixed by an assumed volume for each oxide, which the added thickness mostly repeats.", "note": "This is one small glass. Its step scatters from glass to glass by 0.6 to 1.2 V, depending on the layer, so only the mean of many is a prediction. A state's shares are as the DFT code divides it among the atoms, and another division would give other shares.", "zero_of_the_shifts": "The blank only adds HfO₂ to HfO₂, which should shift nothing, yet its vacuum step lies 0.41 ± 0.05 V from that of the stack with no layer, for an unknown cause. So the zero of these shifts is unsure by about that much, and those from the blank were mostly more negative than the measured ones.", "threshold_shift_of_all_cells_V": {"mean": -0.455, "standard_error": 0.092, "cells": 126, "mean_from_the_stack_with_no_layer": -0.041}, "r2SCAN": {"vacuum_step_hafnia_less_silica_eV": -0.943, "slab_gap_eV": 1.491, "highest_filled_state_shares": {"Si": 0.0, "O": 0.95, "Hf": 0.05, "Mo": 0.0}, "lowest_empty_state_shares": {"Si": 0.01, "O": 0.38, "Hf": 0.01, "Mo": 0.6}, "threshold_shift_V": -1.64, "largest_force_left_eV_per_angstrom": 0.216, "dopants": {"Mo": {"effective_coordination_number": 3.86, "oxygen_bond_angstrom": 1.774, "share_of_its_oxygens_on_Si": 0.09, "share_of_its_oxygens_on_Hf": 0.49}}, "Si_O_Si_bridges": 45, "oxygens_on_one_Si": 6, "O_O_bonds": 0}, "structure_from_the_learned_potentials": {"cell_angstrom": [10.5, 10.5, 33.0], "elements": "Si O O O O O Si O O O O O Si Si O Si O O O Si O O O Si O Si Si Si O O Si Si O Si Si Si O O O Si Si O Si O O Si O O O O O Si O Si O O O O Si O Si O Si O O O O O O O O O O O O O O O Hf Hf O O O O O Hf Hf Hf Hf O O O O O O O Hf O Hf Hf O Hf O Hf Hf O O O O O Hf O O O O O O Hf O O O Hf O O Hf Hf O Hf O O Hf O Hf Hf O Hf O O O O O O Hf Hf O Mo O O O Mo O O O O O O O O O Mo O O O O O Mo O Mo O O O Mo O O Mo O O O Mo O O O Mo O Mo O Mo Mo O O O O", "tags": "110111110011111110000100100001110110001000001000001010101010001011100111111222121221212111212211212222212221112112122112121111122212212211122211111111111111111111111111111111111111111111111111", "positions_angstrom": [[10.101, 1.799, 11.75], [1.863, 2.242, 13.969], [5.498, 1.942, 7.796], [5.644, 8.233, 11.87], [8.535, 1.525, 12.098], [3.714, 7.746, 9.993], [2.562, 6.754, 9.452], [4.283, 1.5, 12.574], [8.62, 5.064, 6.696], [3.021, 6.167, 8.002], [0.321, 4.12, 14.991], [7.902, 3.736, 10.938], [4.948, 8.651, 10.476], [7.263, 2.466, 11.728], [4.056, 6.35, 12.634], [1.224, 0.752, 13.81], [9.027, 6.097, 11.724], [2.45, 4.68, 5.793], [6.457, 4.384, 8.025], [3.416, 8.642, 6.257], [3.221, 0.674, 7.436], [8.143, 5.821, 9.307], [1.993, 8.897, 7.053], [6.089, 3.212, 6.973], [9.133, 8.841, 10.738], [8.752, 9.887, 7.318], [2.376, 6.126, 6.487], [6.188, 8.374, 7.808], [5.011, 3.895, 5.97], [3.78, 1.843, 9.915], [3.107, 5.179, 12.017], [4.698, 1.14, 11.052], [9.232, 0.253, 6.018], [7.876, 5.343, 10.827], [1.034, 3.634, 13.636], [0.744, 7.982, 7.579], [3.233, 3.182, 7.788], [9.786, 8.64, 7.49], [1.147, 7.522, 9.118], [7.53, 5.58, 7.812], [8.826, 3.444, 6.597], [0.48, 1.343, 7.636], [0.002, 1.269, 6.076], [3.533, 9.895, 5.226], [2.465, 5.592, 10.584], [3.462, 3.5, 6.189], [7.404, 2.807, 6.126], [4.726, 8.61, 7.19], [8.807, 0.345, 8.637], [3.287, 2.171, 5.282], [8.159, 2.626, 17.572], [3.953, 1.818, 8.337], [0.596, 0.623, 12.31], [2.821, 0.724, 5.829], [1.94, 4.835, 13.069], [9.991, 2.781, 5.669], [6.446, 5.795, 11.471], [9.069, 2.975, 8.139], [5.612, 6.749, 12.458], [6.768, 6.92, 7.39], [9.789, 1.638, 8.696], [0.836, 6.633, 6.649], [4.745, 2.979, 13.123], [7.237, 9.408, 7.144], [4.405, 10.113, 10.728], [10.347, 1.891, 10.168], [10.49, 3.202, 12.47], [3.229, 7.18, 5.576], [1.272, 0.677, 5.315], [8.951, 8.576, 13.651], [2.052, 10.028, 14.392], [6.135, 8.578, 9.391], [9.656, 6.149, 20.228], [9.288, 5.206, 24.177], [9.228, 0.458, 21.908], [10.1, 5.302, 27.724], [2.043, 5.308, 27.764], [7.611, 3.56, 25.956], [4.323, 3.748, 16.563], [0.895, 0.052, 27.344], [1.0, 1.516, 23.773], [10.138, 3.551, 25.767], [2.044, 8.801, 27.764], [2.239, 5.005, 20.017], [4.845, 5.314, 27.705], [10.363, 10.21, 23.545], [3.476, 8.806, 26.229], [10.387, 3.396, 23.726], [9.741, 7.132, 23.544], [2.521, 4.458, 16.842], [4.846, 1.813, 27.707], [8.955, 8.546, 19.102], [10.137, 7.054, 25.768], [4.886, 7.058, 25.747], [8.958, 1.941, 24.08], [6.468, 0.653, 22.718], [8.728, 5.309, 26.252], [0.271, 9.234, 16.154], [8.728, 1.809, 26.251], [0.896, 7.054, 27.346], [7.613, 7.061, 25.956], [6.136, 0.062, 27.339], [4.845, 8.811, 27.703], [2.446, 7.133, 23.596], [0.897, 3.553, 27.346], [2.357, 0.054, 25.946], [4.885, 3.557, 25.751], [6.344, 8.773, 24.384], [9.986, 8.419, 21.914], [3.629, 8.68, 24.127], [6.138, 3.56, 27.338], [7.882, 7.038, 22.58], [1.311, 9.101, 19.691], [7.285, 5.311, 27.768], [7.448, 6.084, 18.594], [2.36, 3.557, 25.949], [10.1, 8.81, 27.723], [0.645, 4.32, 16.912], [7.817, 2.506, 20.302], [2.047, 1.803, 27.763], [9.72, 0.834, 19.144], [6.138, 7.061, 27.336], [6.586, 3.385, 23.092], [0.968, 8.438, 23.934], [5.034, 10.219, 23.608], [0.444, 4.779, 21.056], [3.844, 1.899, 23.911], [3.477, 1.806, 26.232], [7.288, 1.813, 27.774], [7.609, 0.063, 25.957], [2.444, 1.703, 22.372], [7.285, 8.812, 27.769], [3.476, 5.308, 26.231], [7.813, 2.013, 22.382], [2.357, 7.056, 25.944], [8.727, 8.812, 26.25], [8.95, 8.923, 24.213], [1.485, 3.493, 22.289], [5.263, 1.621, 19.642], [4.884, 0.059, 25.75], [10.105, 1.803, 27.72], [10.136, 0.05, 25.764], [9.995, 9.679, 20.5], [4.819, 3.88, 23.598], [10.23, 5.945, 17.595], [5.3, 7.27, 15.506], [5.036, 5.726, 16.319], [3.553, 2.057, 17.505], [8.549, 7.484, 16.468], [2.217, 9.0, 16.129], [2.101, 7.514, 16.933], [6.265, 6.861, 13.963], [4.113, 3.919, 11.938], [1.25, 10.443, 21.771], [9.483, 3.621, 21.949], [4.072, 3.446, 21.652], [3.81, 8.201, 15.184], [8.403, 2.821, 14.949], [10.378, 3.712, 19.198], [2.669, 9.333, 20.853], [2.806, 7.766, 21.63], [0.181, 6.784, 14.824], [0.828, 7.874, 12.039], [3.658, 10.488, 22.089], [4.791, 6.019, 20.691], [8.98, 6.776, 18.687], [5.274, 10.419, 17.619], [9.674, 8.055, 15.293], [8.083, 0.28, 16.276], [2.631, 1.372, 20.09], [5.449, 8.436, 22.01], [9.643, 7.854, 11.995], [4.719, 4.183, 18.653], [0.062, 2.337, 16.967], [9.23, 1.704, 15.871], [5.546, 5.835, 23.406], [0.822, 6.066, 22.622], [5.531, 10.492, 14.788], [6.279, 7.454, 23.176], [10.296, 0.863, 14.681], [6.207, 8.27, 16.507], [2.695, 10.132, 17.305], [3.92, 0.973, 18.882], [3.218, 5.296, 24.126], [3.995, 4.627, 20.208], [5.892, 2.27, 16.341], [9.05, 2.448, 19.065], [6.178, 0.541, 16.25], [3.924, 9.558, 19.614], [6.381, 3.002, 12.986], [4.306, 3.458, 14.582], [6.248, 1.584, 10.815]]}, "structure_after_r2SCAN": {"cell_angstrom": [10.5, 10.5, 33.0], "elements": "Si O O O O O Si O O O O O Si Si O Si O O O Si O O O Si O Si Si Si O O Si Si O Si Si Si O O O Si Si O Si O O Si O O O O O Si O Si O O O O Si O Si O Si O O O O O O O O O O O O O O O Hf Hf O O O O O Hf Hf Hf Hf O O O O O O O Hf O Hf Hf O Hf O Hf Hf O O O O O Hf O O O O O O Hf O O O Hf O O Hf Hf O Hf O O Hf O Hf Hf O Hf O O O O O O Hf Hf O Mo O O O Mo O O O O O O O O O Mo O O O O O Mo O Mo O O O Mo O O Mo O O O Mo O O O Mo O Mo O Mo Mo O O O O", "tags": "110111110011111110000100100001110110001000001000001010101010001011100111111222121221212111212211212222212221112112122112121111122212212211122211111111111111111111111111111111111111111111111111", "positions_angstrom": [[10.096, 1.712, 11.761], [1.882, 2.104, 13.97], [5.498, 1.942, 7.796], [5.631, 8.134, 11.876], [8.524, 1.448, 12.095], [3.706, 7.679, 10.019], [2.54, 6.715, 9.459], [4.282, 1.434, 12.584], [8.62, 5.064, 6.696], [3.021, 6.167, 8.002], [0.388, 3.982, 15.062], [7.867, 3.659, 10.912], [4.936, 8.593, 10.491], [7.252, 2.39, 11.723], [3.973, 6.289, 12.596], [1.223, 0.62, 13.8], [8.9, 6.006, 11.787], [2.45, 4.68, 5.793], [6.457, 4.384, 8.025], [3.416, 8.642, 6.257], [3.221, 0.674, 7.436], [8.134, 5.79, 9.318], [1.993, 8.897, 7.053], [6.089, 3.212, 6.973], [9.013, 8.779, 10.883], [8.752, 9.887, 7.318], [2.376, 6.126, 6.487], [6.188, 8.374, 7.808], [5.011, 3.895, 5.97], [3.791, 1.794, 9.916], [3.053, 5.089, 12.001], [4.686, 1.074, 11.061], [9.232, 0.253, 6.018], [7.807, 5.267, 10.812], [1.042, 3.503, 13.678], [0.744, 7.982, 7.579], [3.233, 3.182, 7.788], [9.786, 8.64, 7.49], [1.142, 7.508, 9.118], [7.53, 5.58, 7.812], [8.826, 3.444, 6.597], [0.48, 1.343, 7.636], [0.002, 1.269, 6.076], [3.533, 9.895, 5.226], [2.424, 5.52, 10.564], [3.462, 3.5, 6.189], [7.404, 2.807, 6.126], [4.726, 8.61, 7.19], [8.807, 0.345, 8.637], [3.287, 2.171, 5.282], [8.199, 1.575, 17.682], [3.953, 1.818, 8.337], [0.595, 0.523, 12.293], [2.821, 0.724, 5.829], [1.907, 4.717, 13.064], [9.991, 2.781, 5.669], [6.337, 5.69, 11.384], [9.069, 2.975, 8.139], [5.538, 6.632, 12.415], [6.768, 6.92, 7.39], [9.789, 1.638, 8.696], [0.836, 6.633, 6.649], [4.742, 2.908, 13.147], [7.237, 9.408, 7.144], [4.376, 10.045, 10.766], [10.337, 1.87, 10.18], [10.469, 3.088, 12.533], [3.229, 7.18, 5.576], [1.272, 0.677, 5.315], [8.883, 8.427, 13.774], [1.982, 9.869, 14.423], [6.115, 8.563, 9.394], [9.882, 5.734, 20.308], [9.598, 4.755, 24.293], [9.546, 0.013, 22.064], [10.407, 4.847, 27.843], [2.35, 4.853, 27.882], [7.918, 3.105, 26.074], [4.405, 3.48, 16.647], [1.202, -0.403, 27.463], [1.298, 1.08, 23.926], [10.445, 3.097, 25.886], [2.352, 8.346, 27.882], [2.448, 4.556, 20.079], [5.152, 4.859, 27.824], [10.681, 9.754, 23.701], [3.783, 8.352, 26.348], [10.67, 2.962, 23.844], [10.04, 6.678, 23.664], [2.588, 4.101, 16.958], [5.154, 1.358, 27.826], [9.209, 8.214, 19.261], [10.444, 6.599, 25.886], [5.193, 6.604, 25.865], [9.237, 1.527, 24.193], [6.776, 0.233, 22.848], [9.035, 4.855, 26.37], [0.21, 9.269, 16.305], [9.035, 1.355, 26.37], [1.203, 6.6, 27.464], [7.92, 6.607, 26.074], [6.443, -0.393, 27.458], [5.152, 8.356, 27.822], [2.767, 6.697, 23.697], [1.204, 3.098, 27.465], [2.664, -0.401, 26.064], [5.192, 3.102, 25.869], [6.634, 8.303, 24.459], [10.298, 7.958, 22.033], [3.95, 8.231, 24.224], [6.445, 3.106, 27.457], [8.186, 6.564, 22.685], [1.622, 8.694, 19.835], [7.592, 4.856, 27.887], [7.566, 5.853, 18.806], [2.667, 3.102, 26.067], [10.408, 8.355, 27.842], [0.698, 4.005, 16.998], [8.25, 1.928, 20.357], [2.354, 1.348, 27.882], [10.321, 0.452, 19.305], [6.445, 6.606, 27.454], [6.872, 2.964, 23.15], [1.277, 7.973, 24.056], [5.353, 9.787, 23.726], [0.674, 4.344, 21.153], [4.15, 1.482, 24.004], [3.784, 1.351, 26.35], [7.595, 1.358, 27.892], [7.917, -0.392, 26.076], [2.706, 1.263, 22.511], [7.592, 8.358, 27.888], [3.783, 4.854, 26.35], [8.124, 1.588, 22.487], [2.664, 6.602, 26.063], [9.035, 8.357, 26.368], [9.253, 8.471, 24.324], [1.734, 3.027, 22.349], [5.491, 1.364, 19.781], [5.191, -0.395, 25.869], [10.412, 1.348, 27.838], [10.443, -0.405, 25.883], [10.313, 9.246, 20.668], [5.112, 3.452, 23.697], [10.24, 5.607, 17.622], [5.234, 6.991, 15.494], [5.095, 5.478, 16.392], [3.736, 1.778, 17.689], [8.627, 7.346, 16.662], [2.161, 8.823, 16.181], [1.947, 7.432, 17.117], [6.17, 6.618, 13.928], [4.091, 3.85, 11.967], [1.566, 9.994, 21.927], [9.741, 3.202, 22.066], [4.36, 3.139, 21.73], [3.671, 7.826, 15.265], [8.379, 2.701, 15.138], [10.498, 3.332, 19.195], [3.002, 8.936, 20.962], [3.119, 7.368, 21.744], [0.27, 6.873, 15.023], [0.715, 7.753, 12.099], [3.964, 10.067, 22.21], [4.952, 5.706, 20.708], [9.14, 6.446, 18.848], [5.464, 10.182, 17.682], [9.636, 8.046, 15.462], [7.995, -0.101, 15.778], [2.88, 0.988, 20.247], [5.802, 8.059, 22.036], [9.53, 7.747, 12.104], [4.939, 3.884, 18.676], [-0.012, 2.064, 17.012], [9.138, 1.419, 15.875], [5.776, 5.438, 23.39], [1.104, 5.61, 22.692], [5.206, 10.191, 14.869], [6.569, 7.031, 23.205], [10.285, 0.799, 14.633], [6.203, 8.044, 16.378], [2.828, 9.929, 17.27], [4.173, 0.662, 19.022], [3.51, 4.841, 24.237], [4.222, 4.268, 20.264], [5.908, 1.977, 16.239], [9.376, 1.877, 19.033], [6.141, 0.236, 16.162], [4.206, 9.232, 19.668], [6.381, 2.928, 12.988], [4.323, 3.351, 14.621], [6.239, 1.495, 10.823]]}, "run_times": ["melt and quench of 2 cells with the learned potential PET-MAD, 64 runs (192 atoms): 2,609 to 7,186 s each on 4 vCPUs (AMD EPYC, Intel Xeon).", "r²SCAN relaxation, 127 runs (192 atoms): 134 to 1,825 s each on 16 vCPUs (AMD EPYC, Intel Xeon).", "HSE06 single point, 4 runs (192 atoms): 673 to 874 s each on 16 vCPUs (AMD EPYC)."]}